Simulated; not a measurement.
{"material": "amorphous Sc₀.₆Zr₀.₄O₁.₇ on GaN", "family": "amorphous insulators on GaN and silicon carbide", "design": {"channel": "GaN", "host": "Sc", "guest": "Zr", "share": 0.4, "nitrogen": 0}, "what": "one cell of amorphous Sc₀.₆Zr₀.₄O₁.₇", "formula": "Sc24Zr16O68", "method": "Quenched from the melt with the learned potential PET-MAD, which also gave the vibrations, and relaxed with its cell in r²SCAN (our DFT code). The gap with vibrations is from one snapshot, so its difference from the gap at rest is noisy. A gap is at Γ. It passes over one filled level for every 20 anions, and up to as many empty ones that are spread over fewer than ten atoms. The optical permittivity is from r²SCAN in VASP.", "check_against_measurements": {"summary": "Barriers for holes were compared with 18 photoemission values from three groups, mostly of simple oxides on GaN. A change of insulator within one group's values was 0.63 eV off, against 1.03 eV for predicting no change, but among the metal oxides alone it was hardly better than predicting no change. Barriers for electrons failed the same check (1.6 eV off, no better than no change), and oxynitrides, the interface's own dipole and the other properties are unchecked.", "properties": {"barrier for holes": {"bar": "missed, with an error in a change of 0.63 eV, where 0.5 was allowed and predicting no change gives 1.03", "least_change_taken_as_resolved": "0.65 eV"}}, "failed": {"barrier for electrons": "an error in a change of 1.63 eV, against a bar of 0.50 and 1.60 for predicting no change"}}, "known_limit": "Against 12 measured cases on GaN and SiC, ten of this method's conduction edges were within about 0.8 eV, as often high as low. MgO's was about 3 eV too low, and that of an oxide of Al and Ti 1.5 eV too high. So a change in the barrier for electrons between insulators was no better than predicting none.", "caveats": ["By our own rule, a cell is partly crystallised if its cations' strongest Bragg peak is over half a perfect crystal's. Glassy ones have 0.15 to 0.4 of it, and some lie between.", "The hybrid's gaps of these glasses can miss those of real films by about 2 eV either way. Silica's is 9.9 eV against a measured 8.9 (Afanas'ev and Stesmans, 2000), and MgO's barriers on GaN are 2.3 eV for holes and 0.1 for electrons, against a measured 1.2 and 2.8 (Supardan and colleagues, 2019)."], "quench_ps": 13.8, "partly_crystallised": false, "density_g_cm3": 4.263, "optical_permittivity_zz": 4.24, "gap_ev": {"r2scan": 4.267, "hse06": 5.387, "dielectric_dependent_pbe0": 6.021, "dielectric_dependent_pbe0_with_vibrations": 5.583}, "cations": {"Sc": {"anions_around": 5.917, "median_bond_angstrom": 2.104}, "Zr": {"anions_around": 6.188, "median_bond_angstrom": 2.124}}, "largest_force_left_ev_angstrom": 0.032, "structure_from_learned_potential": {"lattice_angstrom": [[11.249, 0.0, 0.0], [0.0, 11.249, 0.0], [0.0, 0.0, 11.249]], "sites_fractional": [["O", 0.6738, 0.2182, 0.0641], ["O", 0.8187, 0.123, 0.8729], ["Sc", 0.5483, 0.0833, 0.0139], ["O", 0.2963, 0.9838, 0.3267], ["O", 0.6468, 0.7031, 0.3364], ["O", 0.1886, 0.5619, 0.5454], ["O", 0.956, 0.1788, 0.6915], ["O", 0.6523, 0.5833, 0.6659], ["O", 0.8554, 0.8355, 0.0787], ["Sc", 0.5401, 0.2983, 0.7856], ["O", 0.9476, 0.4145, 0.3402], ["Zr", 0.5196, 0.0108, 0.724], ["O", 0.2061, 0.2036, 0.2234], ["Zr", 0.2828, 0.8128, 0.646], ["O", 0.1795, 0.3155, 0.6549], ["Zr", 0.707, 0.7572, 0.7015], ["O", 0.6738, 0.2996, 0.6744], ["Zr", 0.2301, 0.6708, 0.9047], ["Zr", 0.1054, 0.6762, 0.2085], ["O", 0.4965, 0.8276, 0.643], ["O", 0.949, 0.0522, 0.0379], ["O", 0.827, 0.2577, 0.503], ["Zr", 0.8563, 0.2094, 0.0512], ["Sc", 0.858, 0.4974, 0.216], ["Zr", 0.5183, 0.7743, 0.4665], ["Sc", 0.538, 0.2267, 0.5153], ["O", 0.187, 0.824, 0.812], ["O", 0.8512, 0.0124, 0.5465], ["Zr", 0.8693, 0.6594, 0.98], ["O", 0.6281, 0.1467, 0.361], ["Sc", 0.2626, 0.1564, 0.6662], ["Sc", 0.2036, 0.132, 0.3854], ["Zr", 0.6047, 0.5186, 0.3388], ["Sc", 0.7578, 0.4348, 0.577], ["Sc", 0.2697, 0.9651, 0.888], ["O", 0.0412, 0.0117, 0.3477], ["O", 0.4369, 0.0191, 0.1432], ["O", 0.8769, 0.7254, 0.6114], ["O", 0.9741, 0.677, 0.3486], ["Sc", 0.5014, 0.8065, 0.9682], ["O", 0.4628, 0.5934, 0.4266], ["O", 0.4224, 0.4297, 0.7211], ["Zr", 0.5684, 0.3681, 0.0755], ["Sc", 0.7077, 0.9905, 0.4435], ["O", 0.1184, 0.2898, 0.4171], ["O", 0.7752, 0.5449, 0.4205], ["O", 0.7009, 0.3982, 0.2219], ["Sc", 0.2898, 0.6191, 0.4086], ["Sc", 0.3854, 0.6271, 0.127], ["O", 0.8026, 0.8873, 0.3062], ["Sc", 0.2577, 0.2152, 0.0625], ["O", 0.8687, 0.4941, 0.9298], ["O", 0.2152, 0.0365, 0.0441], ["Sc", 0.7683, 0.2583, 0.3383], ["O", 0.9944, 0.2746, 0.9295], ["O", 0.1732, 0.4943, 0.8459], ["O", 0.5453, 0.9187, 0.3696], ["O", 0.1704, 0.3682, 0.0742], ["Zr", 0.0415, 0.444, 0.9729], ["Sc", 0.8071, 0.9417, 0.9138], ["O", 0.3857, 0.1774, 0.4341], ["O", 0.5214, 0.7473, 0.1342], ["O", 0.5789, 0.4315, 0.9129], ["O", 0.5795, 0.1383, 0.8457], ["O", 0.7516, 0.6332, 0.1287], ["O", 0.6211, 0.0758, 0.5826], ["Sc", 0.0228, 0.5322, 0.4541], ["Sc", 0.0092, 0.2833, 0.5563], ["O", 0.6898, 0.9389, 0.7643], ["O", 0.2073, 0.6062, 0.0707], ["O", 0.9692, 0.9459, 0.8088], ["O", 0.1967, 0.1275, 0.8326], ["O", 0.9859, 0.5793, 0.1118], ["Sc", 0.4597, 0.0619, 0.3139], ["O", 0.0927, 0.8544, 0.1723], ["Sc", 0.5126, 0.5725, 0.8014], ["Sc", 0.0998, 0.3538, 0.2506], ["O", 0.3327, 0.777, 0.4793], ["Sc", 0.7795, 0.1364, 0.6753], ["O", 0.4402, 0.1882, 0.6733], ["Sc", 0.0202, 0.9699, 0.5188], ["O", 0.1064, 0.8308, 0.5972], ["O", 0.3261, 0.6543, 0.7351], ["O", 0.3292, 0.9797, 0.6983], ["O", 0.9438, 0.4473, 0.5904], ["Zr", 0.0125, 0.1176, 0.843], ["O", 0.6895, 0.8218, 0.5262], ["O", 0.6012, 0.7198, 0.8529], ["Zr", 0.9424, 0.9691, 0.2041], ["O", 0.3124, 0.8171, 0.01], ["O", 0.411, 0.6213, 0.9504], ["O", 0.0379, 0.674, 0.9], ["O", 0.438, 0.2504, 0.0435], ["Zr", 0.6931, 0.7976, 0.175], ["O", 0.649, 0.9254, 0.0339], ["O", 0.2835, 0.7255, 0.2511], ["Sc", 0.0001, 0.7833, 0.748], ["O", 0.9357, 0.3542, 0.1279], ["O", 0.4853, 0.4885, 0.1905], ["Sc", 0.816, 0.722, 0.4366], ["O", 0.8313, 0.7656, 0.8391], ["O", 0.1607, 0.5272, 0.3114], ["O", 0.1417, 0.0908, 0.5544], ["Zr", 0.2524, 0.47, 0.6886], ["O", 0.853, 0.1385, 0.2269], ["O", 0.6139, 0.3812, 0.4523], ["Zr", 0.2729, 0.9168, 0.1664], ["O", 0.4502, 0.9646, 0.8952]]}, "structure_after_r2scan": {"lattice_angstrom": [[10.942, -0.196, -0.075], [-0.196, 11.271, -0.115], [-0.075, -0.115, 11.459]], "sites_fractional": [["O", 0.675, 0.2237, 0.0642], ["O", 0.8263, 0.1304, 0.88], ["Sc", 0.5484, 0.0867, 0.0106], ["O", 0.2941, 0.9905, 0.3168], ["O", 0.6487, 0.6983, 0.3298], ["O", 0.183, 0.5587, 0.5451], ["O", 0.9624, 0.1818, 0.7004], ["O", 0.6535, 0.5819, 0.6804], ["O", 0.8562, 0.8278, 0.0762], ["Sc", 0.5482, 0.3022, 0.7815], ["O", 0.9261, 0.4039, 0.3396], ["Zr", 0.5192, 0.015, 0.7226], ["O", 0.1699, 0.1935, 0.2133], ["Zr", 0.2893, 0.8077, 0.6452], ["O", 0.1808, 0.3127, 0.6561], ["Zr", 0.7014, 0.7657, 0.6996], ["O", 0.6856, 0.2983, 0.6721], ["Zr", 0.2289, 0.6727, 0.9008], ["Zr", 0.1014, 0.6794, 0.2091], ["O", 0.4945, 0.8303, 0.6371], ["O", 0.9441, 0.0462, 0.039], ["O", 0.8385, 0.2126, 0.4933], ["Zr", 0.8622, 0.2093, 0.0543], ["Sc", 0.8531, 0.5048, 0.2136], ["Zr", 0.5164, 0.7789, 0.4571], ["Sc", 0.5457, 0.2241, 0.5134], ["O", 0.1907, 0.8195, 0.8038], ["O", 0.8576, 0.9927, 0.5618], ["Zr", 0.864, 0.6506, 0.9697], ["O", 0.6324, 0.1483, 0.3617], ["Sc", 0.2641, 0.1569, 0.6676], ["Sc", 0.2024, 0.1378, 0.3777], ["Zr", 0.601, 0.514, 0.3465], ["Sc", 0.75, 0.4525, 0.5927], ["Sc", 0.2664, 0.9657, 0.8852], ["O", 0.0383, 0.0115, 0.3511], ["O", 0.4466, 0.0119, 0.1408], ["O", 0.8723, 0.7241, 0.6143], ["O", 0.9602, 0.6666, 0.3377], ["Sc", 0.5001, 0.8125, 0.9695], ["O", 0.4601, 0.592, 0.4302], ["O", 0.4215, 0.4281, 0.7226], ["Zr", 0.5624, 0.3682, 0.0784], ["Sc", 0.7183, 0.0001, 0.4439], ["O", 0.1206, 0.2985, 0.4163], ["O", 0.7726, 0.5517, 0.4382], ["O", 0.6948, 0.4013, 0.2285], ["Sc", 0.283, 0.6142, 0.4088], ["Sc", 0.3813, 0.6209, 0.1264], ["O", 0.8027, 0.8917, 0.3022], ["Sc", 0.233, 0.2203, 0.0558], ["O", 0.8815, 0.4846, 0.9219], ["O", 0.2154, 0.0338, 0.0413], ["Sc", 0.7835, 0.262, 0.3402], ["O", 0.039, 0.2626, 0.9626], ["O", 0.174, 0.4913, 0.8481], ["O", 0.5478, 0.9223, 0.3676], ["O", 0.1864, 0.3862, 0.0985], ["Zr", 0.0565, 0.4529, 0.9883], ["Sc", 0.8135, 0.9397, 0.9218], ["O", 0.3893, 0.1838, 0.4232], ["O", 0.517, 0.751, 0.1322], ["O", 0.5751, 0.4298, 0.9177], ["O", 0.5795, 0.1447, 0.8438], ["O", 0.7419, 0.6249, 0.1145], ["O", 0.6241, 0.072, 0.5806], ["Sc", 0.0087, 0.524, 0.4526], ["Sc", 0.0119, 0.272, 0.5556], ["O", 0.6965, 0.9481, 0.7631], ["O", 0.1954, 0.6091, 0.0645], ["O", 0.9816, 0.9482, 0.8186], ["O", 0.2082, 0.1311, 0.8345], ["O", 0.9775, 0.5872, 0.1064], ["Sc", 0.4664, 0.0647, 0.3083], ["O", 0.0918, 0.8557, 0.1771], ["Sc", 0.5096, 0.5716, 0.8108], ["Sc", 0.0911, 0.351, 0.2528], ["O", 0.3268, 0.7751, 0.4761], ["Sc", 0.7848, 0.1266, 0.6797], ["O", 0.446, 0.1878, 0.6669], ["Sc", 0.0265, 0.966, 0.5177], ["O", 0.1078, 0.8305, 0.596], ["O", 0.3294, 0.6516, 0.737], ["O", 0.3268, 0.9807, 0.6946], ["O", 0.938, 0.4356, 0.5861], ["Zr", 0.0182, 0.122, 0.8489], ["O", 0.6873, 0.8218, 0.5236], ["O", 0.5914, 0.7312, 0.8465], ["Zr", 0.9449, 0.9712, 0.2035], ["O", 0.3083, 0.819, 0.0031], ["O", 0.4091, 0.6203, 0.954], ["O", 0.0358, 0.6775, 0.8945], ["O", 0.4286, 0.245, 0.0499], ["Zr", 0.6952, 0.7914, 0.1713], ["O", 0.6529, 0.9284, 0.0305], ["O", 0.2851, 0.7217, 0.2485], ["Sc", 0.0001, 0.7865, 0.7477], ["O", 0.9344, 0.3662, 0.1253], ["O", 0.4798, 0.4877, 0.1935], ["Sc", 0.8153, 0.7255, 0.4392], ["O", 0.8283, 0.7678, 0.8385], ["O", 0.146, 0.5297, 0.3111], ["O", 0.1414, 0.1011, 0.5468], ["Zr", 0.2492, 0.4711, 0.6889], ["O", 0.8621, 0.1456, 0.2232], ["O", 0.6182, 0.3826, 0.4617], ["Zr", 0.2765, 0.9179, 0.1595], ["O", 0.4506, 0.9657, 0.8906]]}, "run_times": ["r²SCAN and HSE06 on the channel's crystal in our DFT code (4 atoms): 11 s on 16 vCPUs (Intel Xeon).", "melt, quench and vibrations of the glass with PET-MAD, 6 runs (108 atoms): 1,836 to 2,384 s each on 4 vCPUs (AMD EPYC).", "r²SCAN relaxation of the glass in our DFT code, 6 runs (108 atoms): 117 to 609 s each on 16 vCPUs (AMD EPYC, Intel Xeon).", "levels of the glass in our DFT code, once with HSE06 and twice with dielectric-dependent PBE0, 6 runs (108 atoms): 247 to 283 s each on 16 vCPUs (AMD EPYC).", "melt and quench of the insulator on the channel with PET-MAD, 10 runs (285 atoms): 759 to 3,774 s each on 16 vCPUs (AMD EPYC, Intel Xeon).", "r²SCAN relaxation of the stack in our DFT code, 10 runs (375 atoms): 328 to 643 s each on 16 vCPUs (AMD EPYC, Intel Xeon)."]}